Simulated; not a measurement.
{"formula": "Cu5Sn", "space_group": "C2", "property": "Bader charges", "method": {"name": "r²SCAN, with Bader's analysis of the density", "program": "our DFT code", "known_error": "In our tests on over 100 crystals, our DFT code's and VASP's mean charges of an element differed by 0.01 e in the median, and by about 0.3 e at most, in perchlorates, where our DFT code's match a calculation with all the electrons."}, "notes": ["A Bader charge is not an oxidation state: in a salt it's usually smaller, and in an alloy it also counts how the atoms share the space.", "Our own script averages the atoms' charges, and gives any maximum of the density on a bond between two like atoms of a non-metal or metalloid to those atoms.", "Electrons between the atoms, as in an electride, count as an atom's unless the density has a maximum there.", "The values leave out spin–orbit coupling.", "The remaining notes are on the crystal's structure and ground state.", "r²SCAN puts grey tin, the reference for Sn, about 0.1 eV per atom too far below white tin, the metal (against the real difference in Mehl et al., arXiv:2010.07168). So a metal's formation energy can be about 0.1 eV too high for each Sn atom, as our fit to measured intermetallics also finds, with a wide scatter. That changes its energy above the hull only where elemental Sn is a competing phase."], "structure": {"cell": {"a": 8.011, "b": 4.579, "c": 5.065, "beta": 121.97}, "sites": [["Cu", "2a", 0, 0, 0], ["Cu", "4c", 0.1604, 0.5157, -0.0009], ["Cu", "4c", 0.1689, 0.6729, 0.504], ["Sn", "2b", 0, 0.1722, 0.5]], "relaxed_in": "r²SCAN", "starting_structure": "a calculated one from the Alexandria database"}, "values": {"mean_charges_e": {"Cu": -0.06, "Sn": 0.29}, "mean_basin_volumes_Å3": {"Cu": 12.4, "Sn": 16.8}}, "ground_state": {"method": "r²SCAN", "program": "our DFT code", "energy_above_hull_meV_per_atom": 51, "magnetic_order": "none"}, "notes_on_the_results": {"notes": ["The remaining notes are on the crystal's structure and ground state.", "The crystal's structure is within 0.1 Å of space group R32.", "Another structure of this formula, one from our own calculations in space group P-62m, lies 9 meV per atom below the crystal."]}, "run_times": {"this_property": ["Our DFT code, r²SCAN single point with Bader charges (6 atoms, 1,080 k-points): 1.8 min on 4 vCPUs (Intel Xeon)."]}}